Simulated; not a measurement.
{"formula": "C9H6Cd2Cl3N7", "space_group": "P2_1", "property": "Bader charges", "method": {"name": "r²SCAN+rVV10, with Bader's analysis of the density", "program": "our DFT code", "known_error": "In our tests on over 100 crystals, our DFT code's and VASP's mean charges of an element differed by 0.01 e in the median, and by about 0.3 e at most, in perchlorates, where our DFT code's match a calculation with all the electrons."}, "notes": ["Sites are numbered by element in the order of the structure's list, and are given only where an element's atoms differ by 0.05 e or more.", "A Bader charge is not an oxidation state: in a salt it's usually smaller, and in an alloy it also counts how the atoms share the space.", "Our own script averages the atoms' charges, and gives any maximum of the density on a bond between two like atoms of a non-metal or metalloid to those atoms.", "The remaining notes are on the crystal's structure and ground state.", "The gap in r²SCAN+rVV10 is typically 20 to 30% too narrow, by our tests."], "values": {"mean_charges_e": {"Cd": 1.27, "C": 0.4, "N": -0.69, "H": 0.11, "Cl": -0.66}, "charges_of_unlike_sites_e": {"C1": 1.07, "C2": 0.02, "C3": 0.0, "C4": 0.32, "C5": 1.09, "C6": 0.03, "C7": 1.07, "C8": -0.01, "C9": 0.0, "N1": -0.74, "N2": -1.3, "N3": -0.94, "N4": -0.75, "N5": -0.17, "N6": -0.76, "N7": -0.16, "H1": 0.09, "H2": 0.17, "H3": 0.11, "H4": 0.08, "H5": 0.07, "H6": 0.15}, "mean_basin_volumes_Å3": {"Cd": 15.7, "C": 10.0, "N": 13.0, "H": 6.3, "Cl": 30.4}}, "structure": {"cell": {"a": 6.85, "b": 7.295, "c": 14.095, "beta": 92.19}, "sites": [["Cd", "2a", 0.1587, 0, 0.0759], ["Cd", "2a", 0.306, 0.2577, 0.8439], ["C", "2a", 0.0241, 0.2612, 0.6459], ["C", "2a", 0.128, 0.328, 0.3662], ["C", "2a", 0.1826, 0.3536, 0.2737], ["C", "2a", 0.2709, 0.3044, 0.4379], ["C", "2a", 0.3202, 0.2393, 0.6107], ["C", "2a", 0.3794, 0.3537, 0.2521], ["C", "2a", 0.4345, 0.365, 0.1536], ["C", "2a", 0.4689, 0.3062, 0.4177], ["C", "2a", 0.4782, 0.83, 0.6754], ["N", "2a", 0.0198, 0.2929, 0.5541], ["N", "2a", 0.2058, 0.2264, 0.6839], ["N", "2a", 0.2115, 0.2785, 0.532], ["N", "2a", 0.3443, 0.2734, 0.0825], ["N", "2a", 0.4138, 0.9217, 0.9718], ["N", "2a", 0.4149, 0.9593, 0.8792], ["N", "2a", 0.4426, 0.3121, 0.0054], ["H", "2a", -0.0239, 0.326, 0.384], ["H", "2a", 0.105, 0.7654, 0.3125], ["H", "2a", 0.0722, 0.3736, 0.2177], ["H", "2a", 0.3259, 0.8252, 0.6932], ["H", "2a", 0.4182, 0.7883, 0.527], ["H", "2a", 0.4765, 0.2231, 0.6135], ["Cl", "2a", 0.0185, 0.6484, 0.0765], ["Cl", "2a", 0.1496, 0.5797, 0.837], ["Cl", "2a", 0.3708, 0.881, 0.2195]], "relaxed_in": "r²SCAN+rVV10", "starting_structure": "a measured one from the Crystallography Open Database"}, "ground_state": {"method": "r²SCAN+rVV10", "program": "our DFT code", "energy_above_hull_meV_per_atom": 222, "magnetic_order": "none"}, "notes_on_the_results": {"notes": ["The basins leave out 3% of the cell, where the density is under 0.001 electrons per bohr³."]}, "run_times": {"this_property": ["Our DFT code, r²SCAN+rVV10 single point with Bader charges (54 atoms, 75 k-points): 59 s on 16 vCPUs (AMD EPYC)."]}}